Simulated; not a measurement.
{"fragment": "CH3N(CH3)CH2CH(CH2)O", "formula": "C5H11NO", "face": "θ-CuAl₂(001)", "about": "Part of a network of reactions for the thermal atomic layer deposition of CuAl2 on itself. The slab was cut from the crystal at rev-vdW-DF2's lattice (a = 6.044, c = 4.870 Å), and is 7.1 Å thick, with its lowest 55% of atoms held and Al outermost. In rev-vdW-DF2 it had the lowest surface energy of 29 endings of 9 low-index faces that aren't polar, each in its smallest cell, at chemical potentials midway between those of the film's equilibria with its two neighbouring solids. In rev-vdW-DF2's tests of this slab with Cl, CO and an adatom, a finer k-mesh than the energies' moved an energy of adsorption by up to 0.07 eV (5.8%), a wider cell (where the site was the same) by 0.02 eV (1.8%), and more held layers by 0.10 eV (8.0%), where the percentages are of those energies' mean size. The film is taken to be this form of the crystal, though it may grow in another, or be amorphous.", "method": "Plane-wave PAW DFT. rev-vdW-DF2 made the structures and vibrations, from starts that learned potentials proposed, and r²SCAN+rVV10, optB88-vdW and RPBE are single points on those structures. optB88-vdW is close kin to rev-vdW-DF2, so their agreement shows little, and RPBE has no dispersion, so it binds large fragments too weakly. A star marks what is adsorbed. Each fragment is alone in its cell on a clean face, where a film that grows is crowded and rough. Energies are electronic, with no zero-point energy unless they say so. The slab is Al64Cu24, with its lowest 48 atoms held, in a cell of 1.46 nm² by 25 Å, with a dipole correction. Its k-mesh is 3×3 for structures and 3×3 for energies, which are extrapolated from a Gaussian smearing of 0.2 eV. Each energy had a search for lower electronic states. rev-vdW-DF2's also tested for a magnet, and the other methods have spin only where it found one. Free molecules and solids were relaxed in rev-vdW-DF2 too, in cells and meshes of their own, and each method has one cutoff for them and the slab. Atoms count as bonded within 1.22 times the sum of their covalent radii plus 0.1 Å, and hollows of different stacking aren't told apart. Wavenumbers are with the slab held still, so by the reduced mass the stretch of a bond to one of its atoms is too low, by up to about half where that atom is much the lighter.", "search": "The learned potential PET-MAD relaxed 112 starts, which were made by docking it at random sites. It then tried 96 changes to the lowest. Another learned potential relaxed 144 more starts. DFT relaxed 5 of the proposed structures.", "known_errors": ["Against 9 binding energies of H, O and small molecules on Ru, Rh and Ir, derived from measurements, the mean absolute error was 0.33 eV (29% of the mean size) in rev-vdW-DF2, 0.49 (43%) in r²SCAN+rVV10, 0.33 (29%) in optB88-vdW and 0.29 (25%) in RPBE. In rev-vdW-DF2, all of them were too strong. RPBE's error is mostly that of NH₃ and two alkanes, which it binds too weakly or not at all. In rev-vdW-DF2, 7 differences between them of over 0.2 eV (0.61 on average) were 25% off, and 100% had the right sign. So rev-vdW-DF2 missed our pass mark (0.2 eV and 25%, with differences under 50% off and 85% right in sign). Trends between faces are barely tested. No measured case had a halogen, a precursor or a large ligand, or was on Mo or a compound.", "A random 75 early fragments were searched again, about three times as hard and from another seed. In rev-vdW-DF2 that found a state over 0.1 eV lower (3% of a mean formation energy) in 6 of them, by at most 0.8 eV. The larger ones among them had had about 50 to 65 starts on PET-MAD, where later ones have 112."], "first_starts_that_became_something_else_on_PET-MAD": {"CH3N(CH3)CH2C(CH2)O* + H*": 6, "cyclo[CH(CH2N(CH3)2)CH2O]*": 4, "CH3N(CH3)CH2C(CH3)O*": 1, "CH3N(CH3)CH2CHO* + CH2*": 1}, "formation_energy_eV": {"reaction": "5 CH4(g) + H2O(g) + NH3(g) → CH3N(CH3)CH2CH(CH2)O* + 7 H2(g)", "rev-vdW-DF2": 2.43, "r²SCAN+rVV10": 2.78, "optB88-vdW": 2.16, "RPBE": 4.86, "range": "2.70 eV, 88% of their mean size (0.62 eV without RPBE)", "signs": "agree"}, "in_rev-vdW-DF2": {"bonded": "C to 1 Al; O to 2 Al; N to 1 Al", "bonds_to_the_slab_Å": {"C1–Al(s)": [2.02], "O6–Al(s)": [1.91, 1.92], "N10–Al(s)": [2.17]}, "own_bonds_Å": {"C1–C4": 1.52, "C4–O6": 1.47, "C4–C7": 1.52, "C7–N10": 1.49, "N10–C11": 1.48, "N10–C15": 1.48}, "bader_charge_e": -1.74, "bader_charges_e": {"C1": -0.6, "C4": 0.43, "O6": -1.44, "C7": 0.28, "N10": -1.1, "C11": 0.29, "C15": 0.28}, "work_function_eV": {"clean": 4.06, "with_it": 3.15}, "largest_move_of_a_slab_atom_Å": 0.85, "poses_and_their_eV_above_it_on_the_structures_mesh": [["C to 1 Al; O to 2 Al; N to 1 Al", 0.0], ["C to 1 Al; O to 2 Al; N to 1 Al", 0.02], ["C to 1 Al; O to 2 Al; N to 1 Al", 0.3]], "structure_Å": "C1 0.00 0.00 2.37; H2 0.08 1.03 2.74; H3 -0.81 -0.49 2.94; C4 1.31 -0.75 2.54; H5 2.00 -0.22 3.22; O6 2.03 -0.87 1.26; C7 1.09 -2.17 3.02; H8 0.94 -2.20 4.11; H9 0.19 -2.59 2.53; N10 2.22 -3.06 2.63; C11 1.88 -4.45 2.98; H12 2.70 -5.12 2.67; H13 1.73 -4.54 4.07; H14 0.97 -4.75 2.45; C15 3.47 -2.67 3.33; H16 3.31 -2.70 4.43; H17 4.26 -3.37 3.06; H18 3.78 -1.66 3.04; Al(s) -0.50 0.16 0.41; Al(s) 2.40 -2.59 0.51; Al(s) 2.80 0.50 0.17"}, "notes_on_the_results": {"doubts": ["It moves an atom of the slab by 0.85 Å, so it doesn't simply lie on the face as that was cut."]}, "run_times": ["a search for a fragment's poses with the learned potential PET-MAD (106 atoms): 829 s on 16 vCPUs (AMD EPYC).", "relaxations with a learned potential, and not DFT (106 atoms): 19 s on one shared H100.", "rev-vdW-DF2 relaxation of a slab, 6 runs (88 to 106 atoms): 45 to 477 s each on 16 vCPUs (AMD EPYC).", "rev-vdW-DF2 single point on a slab, with a search for lower electronic states, 3 runs (88 to 106 atoms): 29 to 376 s each on 16 vCPUs (AMD EPYC).", "r²SCAN+rVV10 single point on a slab, with a search for lower electronic states, 2 runs (88 to 106 atoms): 112 to 231 s each on 16 vCPUs (AMD EPYC).", "optB88-vdW single point on a slab, with a search for lower electronic states, 2 runs (88 to 106 atoms): 32 to 80 s each on 16 vCPUs (AMD EPYC).", "RPBE single point on a slab, with a search for lower electronic states, 2 runs (88 to 106 atoms): 34 to 58 s each on 16 vCPUs (AMD EPYC).", "rev-vdW-DF2 force constants of an adsorbate by finite differences in the DFT code, 3 runs (106 atoms): 1,321 to 1,372 s each on 16 vCPUs (AMD EPYC)."]}